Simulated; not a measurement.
{"formula": "Hf4Sn2CN", "space_group": "P-3m1", "property": "Mössbauer parameters", "of": {"nucleus": "119Sn"}, "method": {"name": "r²SCAN", "program": "dft", "known_error": "In our tests its isomer shifts missed 27 measured ones by 0.12 mm/s on average, and its splittings were typically a quarter off, and too large for tin(II)."}, "notes": ["The parameters are for atoms at rest. Velocities are for the γ ray of 23.87 keV. The splitting has the sign of eQVzz, for the excited level's tabulated quadrupole moment Q of −132 mb (Stone, IAEA, INDC(NDS)-0833, 2021).", "The isomer shift is against CaSnO₃ or SnO₂, from the density at the nucleus by a straight line that is fitted to the measured shifts of 27 sites. How well it ranks similar crystals hasn't been tested.", "Spin–orbit coupling is left out, which can move the gradients at and beside Hf and Sn. In our tests it moved some heavy elements' by next to nothing, and Bi's in Bi₂Se₃ by over half."], "structure": {"cell": {"a": 3.293, "c": 14.441}, "sites": [["Hf", "2d", "1/3", "2/3", 0.0859], ["Hf", "2d", "1/3", "2/3", 0.4147], ["Sn", "2d", "1/3", "2/3", 0.7485], ["C", "1a", 0, 0, 0], ["N", "1b", 0, 0, 0.5]], "relaxed_in": "r²SCAN", "starting_structure": "a calculated one, made by putting other elements into a structure from the Materials Project or the Crystallography Open Database and relaxing it with the learned potential PET-OMat"}, "values": {"sites": {"Sn": {"isomer_shift_mm_per_s": 1.96, "quadrupole_splitting_mm_per_s": 2.1, "Vzz_1e21_V_per_m2": -25.3, "asymmetry": 0, "Vzz_axis": "along c"}}}, "ground_state": {"method": "r²SCAN", "program": "dft", "energy_above_hull_meV_per_atom": 34, "magnetic_order": "none"}, "notes_on_the_results": {"notes": ["By Löwdin's projections, Sn's valence shell holds 1.37 s and 2.84 p electrons, of which the p orbital along the axis of Vzz holds 1.18 electrons, and the two across it 0.83 each on average. These counts move charge from anions to cations, so they compare only between sites with like neighbours, and to about 0.03 electron. In our tests such counts followed large changes of a gradient, but not always those of about 10%. In a few test crystals an s electron was worth about +3.6 mm/s of shift, and a p electron −0.4."]}, "run_times": {"this_property": ["r²SCAN single point with electric field gradients, 2 runs (8 atoms): 10 s (1,805 k-points) and 36 s (3,750 k-points) on 16 vCPUs (AMD EPYC).", "r²SCAN single point (8 atoms, 900 k-points): 29 s on 4 vCPUs (AMD EPYC).", "Together these used 14 vCPU-minutes."]}}